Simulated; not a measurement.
{"material": "amorphous SiO₂/largely crystalline HfO₂ with an oxide layer of P", "family": "dipole layers between amorphous silica and largely crystalline hafnia", "design": {"dopant": "P", "codopant": null, "share": 50}, "added_cations_1e14_per_cm2": {"P": 7.26}, "method": "Learned potentials made this structure. NEP89 quenched the two films, and PET-MAD relaxed them, and then, with every mass set to 25 u, melted the middle of the stack at 5000 K, held it at 3200 K for 4.5 ps, cooled it to 1400 K in 9 ps and then to 100 K, and relaxed it. r²SCAN at 500 eV (PAW, Γ point, dipole correction) then relaxed it for up to 12 steps, towards 0.12 eV/Å. Atoms tagged 0 stayed where the potentials put them, and those tagged 2 moved as one body. The undoped stacks' and crystalline oxides' values were calculated beforehand in the DFT code, with the same PAW files. A threshold shift is the vacuum step of a blank, which is the same stack with a layer of HfO₂, less this stack's. In trials with P alone, no chain of bonds joined the silica to the hafnia in 3 of 16 cells. The shift of such a cell is that of two separate faces with the oxide between them, and not of a bonded gate stack.", "check_against_measurements": "This method missed its check: for six elements, differences between mean shifts were 0.32 V off, where 0.25 was allowed and predicting no change gives 0.44. That supports a large change's direction, and not its size. The other quantities are unchecked. No measured shift was compared for P.", "limits": "There is no silicon channel, gate metal or fixed charge, and the layer was put at the interface by hand. The potentials have no explicit long-range electrostatics. PET-MAD's energies favour large dipoles more than r²SCAN's do, so it probably exaggerates differences between layers. The slab's free faces can set its gap. The melt's height is fixed by an assumed volume for each oxide, which the added thickness mostly repeats.", "note": "This is one small glass. Its step scatters from glass to glass by 0.6 to 1.2 V, depending on the layer, so only the mean of many is a prediction. A state's shares are as the DFT code divides it among the atoms, and another division would give other shares.", "zero_of_the_shifts": "The blank only adds HfO₂ to HfO₂, which should shift nothing, yet its vacuum step lies 0.26 ± 0.05 V from that of the stack with no layer, for an unknown cause. So the zero of these shifts is unsure by about that much, and those from the blank were mostly more negative than the measured ones.", "threshold_shift_of_all_cells_V": {"mean": -0.386, "standard_error": 0.126, "cells": 123, "mean_from_the_stack_with_no_layer": -0.117}, "r2SCAN": {"vacuum_step_hafnia_less_silica_eV": -0.246, "slab_gap_eV": 3.409, "highest_filled_state_shares": {"O": 0.94, "Si": 0.0, "Hf": 0.05, "P": 0.01}, "lowest_empty_state_shares": {"O": 0.54, "Si": 0.46, "Hf": 0.0, "P": 0.0}, "threshold_shift_V": -1.444, "largest_force_left_eV_per_angstrom": 0.07, "dopants": {"P": {"effective_coordination_number": 3.73, "oxygen_bond_angstrom": 1.536, "share_of_its_oxygens_on_Si": 0.14, "share_of_its_oxygens_on_Hf": 0.66}}, "Si_O_Si_bridges": 45, "oxygens_on_one_Si": 6, "O_O_bonds": 0}, "structure_from_the_learned_potentials": {"cell_angstrom": [10.5, 10.5, 30.0], "elements": "O O O O O O O O O Si O O Si Si O Si Si Si O O O O O O O Si O O O O O Si O O O O O O O O O O Si Si Si O Si O O O Si O O O Si Si O O Si Si Si O Si O Si Si O O Si O Si Si O Hf O O O O O O O Hf Hf O O O Hf Hf O Hf O O O Hf Hf O Hf O O O Hf O O O O O O Hf O O O O Hf O O Hf O Hf Hf O O O O Hf O Hf O O O O O Hf O Hf Hf O Hf Hf O Hf O Hf O O O P O P P O O P O O O O O O O O O O O P O O P O P O P O", "tags": "1001000100101011101011011101100011011110001100100000001011101111101100002221211212211121211222111111121212112122211111221221121112222212212221221111111111111111111111111111", "positions_angstrom": [[4.618, 0.909, 9.243], [7.977, 2.748, 6.662], [0.426, 9.484, 7.244], [3.479, 0.175, 12.239], [2.584, 2.646, 5.534], [4.185, 0.449, 5.996], [9.515, 9.741, 5.058], [1.65, 5.879, 9.677], [2.039, 4.202, 7.561], [7.746, 1.691, 7.858], [0.978, 9.961, 12.223], [6.371, 1.012, 7.401], [1.63, 0.17, 8.936], [0.568, 9.525, 5.618], [5.614, 5.219, 13.401], [5.232, 4.8, 9.414], [1.343, 5.86, 11.252], [9.56, 9.828, 8.032], [5.797, 1.125, 11.474], [1.297, 8.131, 5.121], [8.553, 6.381, 9.751], [1.845, 1.079, 10.277], [8.597, 4.931, 5.421], [9.608, 8.071, 11.499], [7.227, 2.034, 9.387], [2.181, 3.526, 12.993], [0.085, 3.268, 6.033], [7.726, 6.254, 12.134], [4.962, 9.24, 10.604], [8.351, 9.051, 7.277], [9.152, 0.88, 7.862], [5.559, 10.349, 6.654], [10.074, 3.979, 15.887], [10.259, 5.533, 11.525], [2.138, 6.81, 7.296], [3.644, 3.456, 13.665], [0.066, 10.044, 9.373], [6.378, 2.801, 13.941], [2.264, 4.673, 11.855], [9.245, 4.48, 8.004], [2.243, 1.184, 7.687], [7.773, 6.522, 7.372], [9.034, 6.575, 11.256], [5.019, 10.225, 11.938], [9.147, 3.828, 6.496], [1.614, 5.299, 5.238], [5.113, 3.892, 14.255], [8.038, 7.598, 5.035], [1.598, 0.23, 5.285], [6.657, 4.666, 8.631], [1.607, 3.85, 6.042], [4.051, 5.562, 8.554], [10.165, 6.702, 6.401], [6.602, 9.758, 5.514], [5.696, 1.851, 10.004], [1.216, 6.734, 5.961], [1.696, 2.046, 12.632], [5.626, 9.438, 13.187], [4.374, 9.802, 9.197], [2.69, 1.112, 6.118], [6.467, 5.272, 12.03], [1.565, 7.325, 11.963], [0.449, 8.463, 12.352], [2.779, 9.496, 9.039], [2.007, 0.667, 11.827], [8.066, 5.465, 8.552], [5.54, 5.653, 10.777], [4.925, 3.297, 9.944], [8.619, 6.443, 5.999], [5.19, 9.317, 7.886], [2.451, 5.576, 8.309], [8.099, 9.102, 5.665], [5.625, 3.998, 23.148], [4.155, 7.498, 24.535], [2.86, 2.252, 24.91], [4.211, 2.244, 21.133], [5.302, 9.248, 24.961], [6.947, 0.483, 19.225], [0.581, 5.395, 17.636], [8.155, 4.0, 22.958], [1.68, 2.138, 21.301], [6.742, 5.748, 23.439], [1.491, 2.251, 23.435], [9.48, 2.338, 21.314], [7.442, 5.765, 21.143], [2.287, 7.472, 20.13], [1.492, 9.25, 23.433], [0.894, 5.743, 19.668], [0.053, 2.248, 24.962], [0.387, 2.45, 19.795], [9.935, 0.65, 19.619], [2.86, 9.253, 24.908], [2.859, 5.754, 24.909], [4.155, 0.498, 24.538], [8.12, 3.824, 20.822], [9.956, 4.377, 20.008], [3.515, 4.087, 20.818], [2.814, 9.932, 17.052], [10.076, 7.264, 19.979], [4.242, 8.726, 21.027], [5.719, 9.244, 19.499], [2.905, 7.5, 22.951], [4.211, 0.101, 19.13], [5.3, 5.748, 24.96], [1.701, 9.6, 21.376], [8.11, 5.751, 24.914], [6.975, 2.236, 21.384], [6.123, 8.351, 14.834], [0.375, 4.001, 23.149], [6.822, 9.182, 21.249], [0.376, 7.5, 23.148], [0.054, 9.25, 24.961], [9.406, 7.5, 24.541], [9.361, 7.825, 16.149], [8.017, 2.732, 19.007], [4.143, 3.775, 17.546], [10.372, 9.204, 17.964], [0.398, 9.308, 19.843], [4.154, 3.997, 24.539], [8.155, 0.5, 22.956], [9.358, 9.343, 21.17], [8.111, 2.252, 24.915], [8.157, 7.499, 22.956], [8.524, 9.364, 17.386], [2.165, 3.997, 19.318], [6.742, 2.25, 23.44], [7.606, 8.388, 18.928], [5.072, 4.026, 15.797], [0.372, 2.808, 17.773], [2.905, 0.5, 22.952], [5.627, 0.5, 23.148], [9.408, 0.498, 24.539], [0.376, 0.5, 23.144], [1.49, 5.751, 23.434], [3.104, 0.676, 20.936], [5.302, 2.249, 24.965], [6.743, 9.249, 23.438], [8.351, 0.686, 20.907], [5.629, 7.499, 23.147], [9.405, 3.999, 24.542], [8.111, 9.252, 24.913], [8.267, 7.628, 20.798], [2.902, 4.0, 22.954], [0.052, 5.75, 24.963], [8.677, 3.954, 13.855], [7.258, 1.693, 18.145], [10.476, 8.294, 13.937], [9.35, 7.534, 14.697], [4.859, 7.067, 16.902], [5.014, 7.952, 18.194], [4.832, 4.171, 19.324], [9.988, 4.472, 14.458], [3.983, 5.899, 17.297], [6.021, 2.238, 17.532], [0.792, 4.088, 13.785], [7.204, 3.775, 11.855], [1.9, 0.634, 19.155], [4.218, 6.168, 21.175], [2.173, 3.938, 16.354], [4.314, 7.948, 15.733], [8.265, 0.942, 17.255], [1.703, 5.425, 21.429], [3.357, 1.893, 17.582], [7.655, 2.862, 13.059], [9.872, 6.013, 14.433], [7.999, 7.712, 14.077], [3.052, 0.481, 18.028], [8.413, 1.661, 12.79], [3.408, 7.44, 21.185], [6.996, 9.476, 16.047], [0.828, 4.028, 17.008], [6.257, 6.753, 16.319]]}, "structure_after_r2SCAN": {"cell_angstrom": [10.5, 10.5, 30.0], "elements": "O O O O O O O O O Si O O Si Si O Si Si Si O O O O O O O Si O O O O O Si O O O O O O O O O O Si Si Si O Si O O O Si O O O Si Si O O Si Si Si O Si O Si Si O O Si O Si Si O Hf O O O O O O O Hf Hf O O O Hf Hf O Hf O O O Hf Hf O Hf O O O Hf O O O O O O Hf O O O O Hf O O Hf O Hf Hf O O O O Hf O Hf O O O O O Hf O Hf Hf O Hf Hf O Hf O Hf O O O P O P P O O P O O O O O O O O O O O P O O P O P O P O", "tags": "1001000100101011101011011101100011011110001100100000001011101111101100002221211212211121211222111111121212112122211111221221121112222212212221221111111111111111111111111111", "positions_angstrom": [[4.649, 0.948, 9.239], [7.977, 2.748, 6.662], [0.426, 9.484, 7.244], [3.494, 0.271, 12.214], [2.584, 2.646, 5.534], [4.185, 0.449, 5.996], [9.515, 9.741, 5.058], [1.659, 5.859, 9.698], [2.039, 4.202, 7.561], [7.746, 1.691, 7.858], [0.968, 10.129, 12.159], [6.371, 1.012, 7.401], [1.648, 0.223, 8.976], [0.568, 9.525, 5.618], [5.502, 5.499, 13.436], [5.242, 4.832, 9.433], [1.298, 5.98, 11.271], [9.56, 9.828, 8.032], [5.831, 1.198, 11.486], [1.297, 8.131, 5.121], [8.532, 6.39, 9.754], [1.856, 1.199, 10.266], [8.597, 4.931, 5.421], [9.564, 8.215, 11.452], [7.236, 2.065, 9.377], [2.138, 3.69, 13.137], [0.085, 3.268, 6.033], [7.649, 6.496, 12.13], [5.004, 9.309, 10.628], [8.351, 9.051, 7.277], [9.152, 0.88, 7.862], [5.559, 10.349, 6.654], [10.098, 4.479, 16.123], [10.21, 5.676, 11.554], [2.138, 6.81, 7.296], [3.575, 3.706, 13.869], [0.087, 10.08, 9.365], [6.308, 3.177, 14.22], [2.184, 4.852, 12.012], [9.245, 4.48, 8.004], [2.243, 1.184, 7.687], [7.773, 6.522, 7.372], [8.981, 6.711, 11.256], [5.039, 10.315, 11.956], [9.147, 3.828, 6.496], [1.614, 5.299, 5.238], [5.018, 4.266, 14.439], [8.038, 7.598, 5.035], [1.598, 0.23, 5.285], [6.657, 4.666, 8.631], [1.607, 3.85, 6.042], [4.051, 5.562, 8.554], [10.165, 6.702, 6.401], [6.602, 9.758, 5.514], [5.714, 1.896, 10.018], [1.216, 6.734, 5.961], [1.776, 2.208, 12.646], [5.678, 9.58, 13.213], [4.4, 9.843, 9.218], [2.69, 1.112, 6.118], [6.415, 5.468, 12.106], [1.513, 7.487, 11.889], [0.412, 8.641, 12.29], [2.798, 9.552, 9.089], [2.034, 0.822, 11.831], [8.066, 5.465, 8.552], [5.537, 5.705, 10.778], [4.939, 3.335, 9.972], [8.619, 6.443, 5.999], [5.19, 9.317, 7.886], [2.451, 5.576, 8.309], [8.099, 9.102, 5.665], [5.771, 4.686, 23.387], [4.301, 8.187, 24.774], [3.005, 2.94, 25.149], [4.345, 2.907, 21.345], [5.448, 9.937, 25.2], [6.929, 1.196, 19.593], [0.568, 5.994, 17.86], [8.3, 4.688, 23.197], [1.832, 2.841, 21.522], [6.887, 6.437, 23.678], [1.637, 2.94, 23.674], [9.602, 3.021, 21.564], [7.585, 6.458, 21.382], [2.458, 8.12, 20.343], [1.638, 9.939, 23.672], [1.013, 6.424, 19.882], [0.199, 2.937, 25.201], [0.491, 3.125, 20.057], [10.057, 1.33, 19.863], [3.006, 9.942, 25.147], [3.004, 6.443, 25.148], [4.301, 1.187, 24.777], [8.244, 4.511, 21.059], [10.087, 5.058, 20.258], [3.63, 4.746, 21.052], [2.909, 10.616, 17.262], [10.216, 7.952, 20.202], [4.385, 9.376, 21.275], [5.841, 9.904, 19.751], [3.051, 8.189, 23.19], [4.299, 0.725, 19.353], [5.446, 6.436, 25.2], [1.821, 10.264, 21.594], [8.255, 6.44, 25.154], [7.108, 2.945, 21.632], [6.307, 8.746, 14.956], [0.521, 4.689, 23.388], [6.958, 9.833, 21.485], [0.522, 8.189, 23.387], [0.199, 9.938, 25.2], [9.552, 8.188, 24.78], [9.586, 8.202, 16.207], [8.166, 3.303, 19.253], [4.138, 4.48, 17.796], [10.462, 9.818, 18.151], [0.511, 10.019, 20.05], [4.3, 4.686, 24.778], [8.301, 1.188, 23.195], [9.485, 10.027, 21.392], [8.257, 2.94, 25.155], [8.302, 8.187, 23.196], [8.671, 9.832, 17.471], [2.313, 4.703, 19.497], [6.888, 2.939, 23.68], [7.724, 9.088, 19.116], [4.97, 4.606, 15.95], [0.463, 3.419, 18.034], [3.051, 1.189, 23.191], [5.773, 1.189, 23.388], [9.554, 1.187, 24.778], [0.522, 1.188, 23.384], [1.636, 6.44, 23.674], [3.235, 1.346, 21.173], [5.448, 2.937, 25.204], [6.889, 9.938, 23.677], [8.464, 1.373, 21.143], [5.775, 8.187, 23.387], [9.551, 4.688, 24.781], [8.256, 9.941, 25.153], [8.411, 8.317, 21.033], [3.048, 4.689, 23.193], [0.198, 6.439, 25.202], [8.63, 4.318, 14.127], [7.326, 2.278, 18.437], [10.444, 8.58, 13.878], [9.458, 7.794, 14.787], [4.974, 7.728, 17.143], [5.132, 8.633, 18.411], [4.927, 4.856, 19.539], [10.013, 4.764, 14.639], [4.044, 6.595, 17.518], [6.152, 2.879, 17.764], [0.711, 4.125, 13.951], [7.197, 3.987, 12.087], [2.004, 1.28, 19.391], [4.349, 6.818, 21.449], [2.181, 4.583, 16.554], [4.498, 8.598, 15.944], [8.249, 1.367, 17.592], [1.811, 6.096, 21.644], [3.458, 2.559, 17.853], [7.609, 3.178, 13.377], [10.086, 6.304, 14.459], [8.052, 7.773, 14.264], [3.154, 1.137, 18.266], [8.346, 1.951, 13.193], [3.543, 8.093, 21.429], [7.35, 9.956, 15.914], [0.85, 4.639, 17.237], [6.373, 7.322, 16.612]]}, "run_times": ["melt and quench of 2 cells with the learned potential PET-MAD, 64 runs (172 atoms): 2,562 to 6,478 s each on 4 vCPUs (AMD EPYC, Intel Xeon).", "r²SCAN relaxation, 127 runs (172 atoms): 106 to 929 s each on 16 vCPUs (AMD EPYC, Intel Xeon).", "HSE06 single point, 4 runs (172 atoms): 365 to 768 s each on 16 vCPUs (AMD EPYC, Intel Xeon)."]}